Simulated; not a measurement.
{"formula": "ScP2Se6", "space_group": "R3", "property": "orbital make-up of the electronic states", "method": {"name": "r²SCAN+rVV10, with Löwdin's projections of the states", "program": "our DFT code", "known_error": "In our tests on 61 crystals, our DFT code and VASP agreed within 0.05 eV on a centre and 1 point on a share nine times in ten, but another choice of orbitals often changes a share by 10 to 60% of itself, and typically moves a centre by 0.1 eV, or by 0.3 for an early metal's d and 0.7 for a metal's p."}, "notes": ["Our DFT code projects the states on free atoms' orbitals, made orthogonal by Löwdin's method, and our own script averages over energy, so counts and shares are approximate.", "A shell's centre is the mean energy of the middle 80% of its filled states, over all its element's atoms, and its marks are the means around their 10% and 90% points. Its count includes its share of the bonds, so a formally empty shell has one too.", "Energies are from the Fermi level, and states are counted down to −17 eV. A shell may have gaps between its marks, so its centre is a mean and needn't be a level. Weight in a distant band can pull a mark far out, and the centre too.", "Densities of states are of both spins, and are converged to about 5%, except beside narrow peaks and in dips. Those at the Fermi level are averaged over about 0.1 eV, so beside a steep edge they take in its tail.", "The rest of the states lies in shells that aren't named, such as most elements' outer s, or in no orbital, as between the atoms. Most metals' empty p shells aren't projected on, so their neighbours' counts and shares take in part of that weight.", "The d shell of Sc is wide enough to take in part of the neighbours' states, so its weight in the filled states and at the Fermi level can be too high.", "These states are calculated without spin–orbit coupling, which would split Se 4p."], "caution": "The crystal's structure or ground state is in some doubt; see the notes after the results.", "structure": {"cell": {"a": 6.343, "c": 20.06}, "sites": [["Sc", "3a", 0, 0, 0], ["P", "3a", 0, 0, 0.2769], ["P", "3a", 0, 0, 0.3892], ["Se", "9b", 0.0017, 0.3409, 0.7531], ["Se", "9b", 0.0037, 0.6583, 0.58]], "relaxed_in": "r²SCAN+rVV10", "starting_structure": "a calculated one from the Alexandria database"}, "values": {"filled_shells": {"Sc 3d": {"electrons_per_atom": 1.6, "centre_eV": null, "lower_mark_eV": null, "upper_mark_eV": -0.4}, "P 3p": {"electrons_per_atom": 3.0, "centre_eV": null, "lower_mark_eV": null, "upper_mark_eV": -2.5}, "Se 4p": {"electrons_per_atom": 4.4, "centre_eV": -2.02, "lower_mark_eV": -5.3, "upper_mark_eV": -0.3}}, "states_at_the_fermi_level_per_eV_per_atom": 0.64, "mean_states_per_eV_per_atom_in_ranges_from_the_fermi_level": {"−1.5 to 0 eV": 0.96, "−0.3 to 0 eV": 0.96, "0 to 0.3 eV": 0.39, "0 to 1.5 eV": 0.078}, "shares_at_the_fermi_level_percent": {"Se 4p": 90, "Sc 3d": 5, "P 3p": 2, "the rest": 3}, "states_at_the_fermi_level_per_eV_per_atom_of_its_element": {"Sc 3d": 0.31, "P 3p": 0.051, "Se 4p": 0.86}}, "ground_state": {"method": "r²SCAN+rVV10", "program": "our DFT code", "energy_above_hull_meV_per_atom": 45, "magnetic_order": "ferromagnetic", "kind_of_order_is_decided_in_this_method": false}, "notes_on_the_results": {"notes": ["Part of Sc 3d lies far down, among the s bands, which pull its lower mark down to −8.4 eV, and can pull its centre too, which comes out at −1.97 eV, so neither is given as a value.", "Part of P 3p lies far down, among the s bands, which pull its lower mark down to −12.8 eV, and can pull its centre too, which comes out at −6.23 eV, so neither is given as a value.", "Within 1.5 eV of the Fermi level the density of states, per eV and atom and averaged over about 0.1 eV, is highest (1.15) at −1.30 eV. It stays above half of that from −2.63 to +0.03 eV, which reaches beyond those 1.5 eV. Within 1.5 eV of the Fermi level it is lowest (0.000) at +1.10 eV.", "The remaining notes are on the crystal's structure and ground state.", "The magnetic order is undecided, since the lowest states are too close to rank with confidence. DFT often gives a metal weak moments that the real one lacks, so this one's may not be real."]}, "run_times": {"this_property": ["Our DFT code, r²SCAN+rVV10 single point with density of states (9 atoms, 7×7×7 k-mesh, 13×13×13 k-mesh for the density of states, spin-polarised): 2.5 min on 16 vCPUs (AMD EPYC)."]}}